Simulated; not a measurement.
{"formula": "V7Al45", "space_group": "C2/m", "property": "surface energy and work function", "of": {"face": "(2 0 -1)", "terminations": ["Al, with 4 Al at 0.25 Å beneath it as cut", "4 Al, with Al at 0.13 Å beneath it as cut"]}, "method": {"name": "r²SCAN on a slab", "program": "dft", "known_error": "In our r²SCAN tests, work functions were 0.2 eV too low on average and up to 0.7 (37 faces of 16 crystals), and five elements' mean surface energies within 21% of measurement; compounds' are untested."}, "notes": ["The surface stress is rough: in our test on one face of a metal, it went from 0.8 to 1.9 N/m with the mesh and the thickness.", "The cut breaks 41.6 Al–Al (2.59 to 3.01 Å) and 10.4 V–Al (2.55 to 2.82 Å) bonds per nm², for the two new faces together.", "The slab's two sides differ, so its energy and stress are their means, and any pair of numbers is in the order of the terminations.", "The slab is bare and stoichiometric. A learned potential (PET-OMat) chose its cut and starting positions, from which r²SCAN relaxed it, with its middle held. A reconstruction may have been missed, and no other thickness was tried."], "structure": {"cell": {"a": 20.714, "b": 7.551, "c": 11.014, "beta": 107.03}, "sites": [["V", "2a", 0, 0, 0], ["V", "4i", 0.2511, 0, 0.2402], ["V", "8j", 0.0856, 0.3307, 0.4185], ["Al", "2d", 0, 0.5, 0.5], ["Al", "4i", 0.0823, 0, 0.4417], ["Al", "4i", 0.0894, 0, 0.8474], ["Al", "4i", 0.1288, 0, 0.1135], ["Al", "4i", 0.2246, 0, 0.9934], ["Al", "4i", 0.2926, 0, 0.5099], ["Al", "4i", 0.375, 0, 0.3628], ["Al", "4i", 0.385, 0, 0.7731], ["Al", "4i", 0.4787, 0, 0.2434], ["Al", "8j", 0.0361, 0.1864, 0.2054], ["Al", "8j", 0.0452, 0.1944, 0.6229], ["Al", "8j", 0.0686, 0.3162, 0.9896], ["Al", "8j", 0.1645, 0.3064, 0.8548], ["Al", "8j", 0.1801, 0.1853, 0.3507], ["Al", "8j", 0.1899, 0.1867, 0.6195], ["Al", "8j", 0.2056, 0.3135, 0.1321]], "relaxed_in": "r²SCAN", "starting_structure": "a calculated one from the Materials Project", "slab": {"atoms": 104, "thickness_A": 17.2, "surface_cell": {"a": 7.55, "b": 13.27, "gamma": 73.5}}}, "values": {"mean_surface_energy_J_per_m2": 1.33, "work_function_eV": [4.37, 4.37], "mean_tensile_surface_stress_averaged_over_directions_N_per_m": 2.4, "outer_atoms_move_out_from_slab_middle_A": [{"Al": 0.13}, {"Al": -0.17}]}, "ground_state": {"method": "r²SCAN", "program": "dft", "energy_above_hull_meV_per_atom": 17, "magnetic_order": "none"}, "notes_on_the_results": {"notes": ["Another cut of this face gives 1.4 J/m², as the mean of its two sides."]}, "run_times": {"this_property": ["The learned potential PET-OMat, first guess at the structure, which DFT may not use (52 atoms): 11 s on 4 vCPUs (AMD EPYC).", "The learned potential PET-OMat, screening and relaxations of candidate slabs, 4 runs: from 94 s (at most 112 atoms, 1 face) to 6.2 min (at most 112 atoms, 8 faces) on 16 vCPUs (AMD EPYC), summing to 15 min.", "r²SCAN relaxation in a fixed cell, 8 runs (cell with vacuum): from 4.0 min (52 atoms, 25 k-points, 6 steps) to 16 min (104 atoms, 20 k-points, 5 steps) on 16 vCPUs, summing to 82 min.", "r²SCAN single point, 12 runs: from 64 s (52 atoms, 64 k-points, cell with vacuum) to 14 min (104 atoms, 140 k-points) on 16 vCPUs, summing to 52 min.", "Together these used 40 vCPU-hours.", "These runs were for 8 cuts of its faces together."]}}